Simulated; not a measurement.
{"series": "A free film of wurtzite (P6₃mc) ZnO with (10-10) faces, 6 layers of cations thick, in a 2×1 cell, at its crystal's own lattice, with both faces ended alike", "what_changes": "the ending", "about": "These values are gathered from the members' own records, and the series may have further members that aren't given here. A pair of members is compared in the methods that have both. The methods disagree on it if two put it in opposite orders, each by more than any stated margin, and it's otherwise too close to tell if one is within that margin. Signs are counted likewise. A percentage is null where the mean size is within the margin. Agreement between methods doesn't show that they're right.", "quantities": [{"quantity": "the film's gap, in eV", "methods_and_checks": [{"for": ["bare"], "about": "Single points, in VASP unless another code is named, on r²SCAN+rVV10 structures that the learned potential PET-MAD searched, at 0 K with static nuclei. One-shot HSE06 is HSE06's energy and levels on r²SCAN+rVV10's orbitals, without self-consistency. The crystals' ionisation energies in HSE06, one-shot or self-consistent, against 9 from photoemission on oxides and GaN: 7% off on average (our mark is 10%), and 3 are too large in size; the changes between them are 71% off (mark 50%), and 24 of 27 go the right way. This missed our marks. A search with twice the effort, from another seed, found a lower form, by over 0.02 J/m², in 0 of 40 bare films that keep their phase. The largest gain was 0.00 J/m², or 0% of their mean surface energy. The records give the forms so found, but a film with no such start may have missed as much. One-shot gaps are wider than self-consistent ones by 10% in TiO2, 32% in CeO2, and within 5% of them in our other compounds that had both."}, {"for": ["1 × (H2O taken up) on each face", "2 × (H2O taken up) on each face", "3 × (H2O taken up) on each face", "5 × (H2O taken up) on each face", "2 × (HF taken up) on each face", "3 × (HF taken up) on each face", "2 × (HCl taken up) on each face", "1 × (NH3 taken up) on each face", "2 × (NH3 taken up) on each face", "2 × (O replaced by NH) on each face"], "about": "Single points, in VASP unless another code is named, on r²SCAN+rVV10 structures that the learned potential PET-MAD searched, at 0 K with static nuclei. One-shot HSE06 is HSE06's energy and levels on r²SCAN+rVV10's orbitals, without self-consistency. The crystals' ionisation energies in HSE06, one-shot or self-consistent, against 9 from photoemission on oxides and GaN: 7% off on average (our mark is 10%), and 3 are too large in size; the changes between them are 71% off (mark 50%), and 24 of 27 go the right way. This missed our marks. A search with twice the effort, from another seed, found a lower form, by over 0.02 J/m², in 3 of 34 films with an ending or moved ions that keep their phase. The largest gain was 0.09 J/m², or 8% of their mean surface energy. The records give the forms so found, but a film with no such start may have missed as much. With hydrogen on the faces, the levels depend on which of several nearly tied arrangements is lowest. In 33 of our first 94 watered films with several forms, those within 0.1 eV of each other differed by over 0.5 eV in the vacuum's step, and by up to 1.9 eV, or 30% of an ionisation energy. One-shot gaps are wider than self-consistent ones by 10% in TiO2, 32% in CeO2, and within 5% of them in our other compounds that had both."}, {"for": ["1 × (O replaced by 2 F) on each face", "2 × (O replaced by 2 F) on each face", "1 × (O replaced by 2 Cl) on each face", "1 × (3 O replaced by 2 N) on each face", "1 × (O added as a peroxide) on each face"], "about": "Single points, in VASP unless another code is named, on r²SCAN+rVV10 structures that the learned potential PET-MAD searched, at 0 K with static nuclei. One-shot HSE06 is HSE06's energy and levels on r²SCAN+rVV10's orbitals, without self-consistency. The crystals' ionisation energies in HSE06, one-shot or self-consistent, against 9 from photoemission on oxides and GaN: 7% off on average (our mark is 10%), and 3 are too large in size; the changes between them are 71% off (mark 50%), and 24 of 27 go the right way. This missed our marks. A search with twice the effort, from another seed, found a lower form, by over 0.02 J/m², in 3 of 34 films with an ending or moved ions that keep their phase. The largest gain was 0.09 J/m², or 8% of their mean surface energy. The records give the forms so found, but a film with no such start may have missed as much. One-shot gaps are wider than self-consistent ones by 10% in TiO2, 32% in CeO2, and within 5% of them in our other compounds that had both."}], "members": [{"member": "bare", "r²SCAN+rVV10": 1.11, "one-shot HSE06": 2.46}, {"member": "1 × (H2O taken up) on each face", "r²SCAN+rVV10": 1.47, "one-shot HSE06": 2.83}, {"member": "2 × (H2O taken up) on each face", "note": "It lies on another cut of the crystal than the one that breaks the fewest bonds, on which it ended higher or left its phase. Its cut leaves part of a rumpled layer on each face, so each of its layers here joins parts of two. Like films may lie on either cut, and a difference between them can be mainly due to that. The bare film that its change counts from lies on another cut of the crystal, so that change includes rearranging the film from one cut to the other.", "r²SCAN+rVV10": 1.53, "one-shot HSE06": 2.9}, {"member": "3 × (H2O taken up) on each face", "note": "It lies on another cut of the crystal than the one that breaks the fewest bonds, on which it ended higher or left its phase. Its cut leaves part of a rumpled layer on each face, so each of its layers here joins parts of two. Like films may lie on either cut, and a difference between them can be mainly due to that. The bare film that its change counts from lies on another cut of the crystal, so that change includes rearranging the film from one cut to the other. Some of its molecules are on no cation, and its levels depend on how those are turned, so they aren't compared."}, {"member": "5 × (H2O taken up) on each face", "note": "It lies on another cut of the crystal than the one that breaks the fewest bonds, on which it ended higher or left its phase. Its cut leaves part of a rumpled layer on each face, so each of its layers here joins parts of two. Like films may lie on either cut, and a difference between them can be mainly due to that. The bare film that its change counts from lies on another cut of the crystal, so that change includes rearranging the film from one cut to the other. Some of its molecules are on no cation, and its levels depend on how those are turned, so they aren't compared."}, {"member": "2 × (HF taken up) on each face", "note": "It lies on another cut of the crystal than the one that breaks the fewest bonds, on which it ended higher or left its phase. Its cut leaves part of a rumpled layer on each face, so each of its layers here joins parts of two. Like films may lie on either cut, and a difference between them can be mainly due to that. The bare film that its change counts from lies on another cut of the crystal, so that change includes rearranging the film from one cut to the other.", "r²SCAN+rVV10": 1.54, "one-shot HSE06": 2.9}, {"member": "3 × (HF taken up) on each face", "note": "It lies on another cut of the crystal than the one that breaks the fewest bonds, on which it ended higher or left its phase. Its cut leaves part of a rumpled layer on each face, so each of its layers here joins parts of two. Like films may lie on either cut, and a difference between them can be mainly due to that. The bare film that its change counts from lies on another cut of the crystal, so that change includes rearranging the film from one cut to the other.", "r²SCAN+rVV10": 1.55, "one-shot HSE06": 2.92}, {"member": "2 × (HCl taken up) on each face", "note": "It lies on another cut of the crystal than the one that breaks the fewest bonds, on which it ended higher or left its phase. Its cut leaves part of a rumpled layer on each face, so each of its layers here joins parts of two. Like films may lie on either cut, and a difference between them can be mainly due to that. The bare film that its change counts from lies on another cut of the crystal, so that change includes rearranging the film from one cut to the other.", "r²SCAN+rVV10": 1.59, "one-shot HSE06": 2.93}, {"member": "1 × (NH3 taken up) on each face", "r²SCAN+rVV10": 1.31, "one-shot HSE06": 2.65}, {"member": "2 × (NH3 taken up) on each face", "note": "It lies on another cut of the crystal than the one that breaks the fewest bonds, on which it ended higher or left its phase. Its cut leaves part of a rumpled layer on each face, so each of its layers here joins parts of two. Like films may lie on either cut, and a difference between them can be mainly due to that. The bare film that its change counts from lies on another cut of the crystal, so that change includes rearranging the film from one cut to the other.", "r²SCAN+rVV10": 1.56, "one-shot HSE06": 2.92}, {"member": "1 × (O replaced by 2 F) on each face", "r²SCAN+rVV10": 1.49, "one-shot HSE06": 2.84}, {"member": "2 × (O replaced by 2 F) on each face", "note": "It lies on another cut of the crystal than the one that breaks the fewest bonds, on which it ended higher or left its phase. Its cut leaves part of a rumpled layer on each face, so each of its layers here joins parts of two. Like films may lie on either cut, and a difference between them can be mainly due to that. The bare film that its change counts from lies on another cut of the crystal, so that change includes rearranging the film from one cut to the other.", "r²SCAN+rVV10": 1.53, "one-shot HSE06": 2.9}, {"member": "1 × (O replaced by 2 Cl) on each face", "r²SCAN+rVV10": 1.51, "one-shot HSE06": 2.78}, {"member": "2 × (O replaced by NH) on each face", "note": "The gap of the film is only 0.20 eV in r²SCAN+rVV10, so electrons may have moved between its faces or into empty states. Its k-mesh is then too coarse, so its energies and the vacuum's step are unsure, and no band edge is given."}, {"member": "1 × (3 O replaced by 2 N) on each face", "r²SCAN+rVV10": 0.73, "one-shot HSE06": 1.88}, {"member": "1 × (O added as a peroxide) on each face", "r²SCAN+rVV10": 0.71, "one-shot HSE06": 2.01}], "agreement": {"margin": 0.05, "one-shot HSE06 against r²SCAN+rVV10": {"on_each_member's_sign": {"agree": 13, "disagree": 0}, "on_each_pair's_order": {"agree": 51, "disagree": 0, "too_close_to_tell": 27}, "mean_difference": 1.33, "mean_absolute_difference_as_percent_of_the_mean_size": 98.1, "mean_absolute_difference_in_changes_between_members_as_percent_of_their_mean_size": 18.4}}}, {"quantity": "the crystal's ionisation energy through the film's faces, as their mean, in eV", "methods_and_checks": [{"for": ["bare"], "about": "Single points, in VASP unless another code is named, on r²SCAN+rVV10 structures that the learned potential PET-MAD searched, at 0 K with static nuclei. One-shot HSE06 is HSE06's energy and levels on r²SCAN+rVV10's orbitals, without self-consistency. The crystals' ionisation energies in HSE06, one-shot or self-consistent, against 9 from photoemission on oxides and GaN: 7% off on average (our mark is 10%), and 3 are too large in size; the changes between them are 71% off (mark 50%), and 24 of 27 go the right way. This missed our marks. A search with twice the effort, from another seed, found a lower form, by over 0.02 J/m², in 0 of 40 bare films that keep their phase. The largest gain was 0.00 J/m², or 0% of their mean surface energy. The records give the forms so found, but a film with no such start may have missed as much. One-shot gaps are wider than self-consistent ones by 10% in TiO2, 32% in CeO2, and within 5% of them in our other compounds that had both."}, {"for": ["1 × (H2O taken up) on each face", "2 × (H2O taken up) on each face", "3 × (H2O taken up) on each face", "5 × (H2O taken up) on each face", "2 × (HF taken up) on each face", "3 × (HF taken up) on each face", "2 × (HCl taken up) on each face", "1 × (NH3 taken up) on each face", "2 × (NH3 taken up) on each face", "2 × (O replaced by NH) on each face"], "about": "Single points, in VASP unless another code is named, on r²SCAN+rVV10 structures that the learned potential PET-MAD searched, at 0 K with static nuclei. One-shot HSE06 is HSE06's energy and levels on r²SCAN+rVV10's orbitals, without self-consistency. The crystals' ionisation energies in HSE06, one-shot or self-consistent, against 9 from photoemission on oxides and GaN: 7% off on average (our mark is 10%), and 3 are too large in size; the changes between them are 71% off (mark 50%), and 24 of 27 go the right way. This missed our marks. A search with twice the effort, from another seed, found a lower form, by over 0.02 J/m², in 3 of 34 films with an ending or moved ions that keep their phase. The largest gain was 0.09 J/m², or 8% of their mean surface energy. The records give the forms so found, but a film with no such start may have missed as much. With hydrogen on the faces, the levels depend on which of several nearly tied arrangements is lowest. In 33 of our first 94 watered films with several forms, those within 0.1 eV of each other differed by over 0.5 eV in the vacuum's step, and by up to 1.9 eV, or 30% of an ionisation energy. One-shot gaps are wider than self-consistent ones by 10% in TiO2, 32% in CeO2, and within 5% of them in our other compounds that had both."}, {"for": ["1 × (O replaced by 2 F) on each face", "2 × (O replaced by 2 F) on each face", "1 × (O replaced by 2 Cl) on each face", "1 × (3 O replaced by 2 N) on each face", "1 × (O added as a peroxide) on each face"], "about": "Single points, in VASP unless another code is named, on r²SCAN+rVV10 structures that the learned potential PET-MAD searched, at 0 K with static nuclei. One-shot HSE06 is HSE06's energy and levels on r²SCAN+rVV10's orbitals, without self-consistency. The crystals' ionisation energies in HSE06, one-shot or self-consistent, against 9 from photoemission on oxides and GaN: 7% off on average (our mark is 10%), and 3 are too large in size; the changes between them are 71% off (mark 50%), and 24 of 27 go the right way. This missed our marks. A search with twice the effort, from another seed, found a lower form, by over 0.02 J/m², in 3 of 34 films with an ending or moved ions that keep their phase. The largest gain was 0.09 J/m², or 8% of their mean surface energy. The records give the forms so found, but a film with no such start may have missed as much. One-shot gaps are wider than self-consistent ones by 10% in TiO2, 32% in CeO2, and within 5% of them in our other compounds that had both."}], "members": [{"member": "bare", "r²SCAN+rVV10": 6.25, "one-shot HSE06": 7.31}, {"member": "1 × (H2O taken up) on each face", "r²SCAN+rVV10": 5.91, "one-shot HSE06": 6.97}, {"member": "2 × (H2O taken up) on each face", "note": "It lies on another cut of the crystal than the one that breaks the fewest bonds, on which it ended higher or left its phase. Its cut leaves part of a rumpled layer on each face, so each of its layers here joins parts of two. Like films may lie on either cut, and a difference between them can be mainly due to that. The bare film that its change counts from lies on another cut of the crystal, so that change includes rearranging the film from one cut to the other.", "r²SCAN+rVV10": 5.2, "one-shot HSE06": 6.26}, {"member": "3 × (H2O taken up) on each face", "note": "It lies on another cut of the crystal than the one that breaks the fewest bonds, on which it ended higher or left its phase. Its cut leaves part of a rumpled layer on each face, so each of its layers here joins parts of two. Like films may lie on either cut, and a difference between them can be mainly due to that. The bare film that its change counts from lies on another cut of the crystal, so that change includes rearranging the film from one cut to the other. Some of its molecules are on no cation, and its levels depend on how those are turned, so they aren't compared."}, {"member": "5 × (H2O taken up) on each face", "note": "It lies on another cut of the crystal than the one that breaks the fewest bonds, on which it ended higher or left its phase. Its cut leaves part of a rumpled layer on each face, so each of its layers here joins parts of two. Like films may lie on either cut, and a difference between them can be mainly due to that. The bare film that its change counts from lies on another cut of the crystal, so that change includes rearranging the film from one cut to the other. Some of its molecules are on no cation, and its levels depend on how those are turned, so they aren't compared."}, {"member": "2 × (HF taken up) on each face", "note": "It lies on another cut of the crystal than the one that breaks the fewest bonds, on which it ended higher or left its phase. Its cut leaves part of a rumpled layer on each face, so each of its layers here joins parts of two. Like films may lie on either cut, and a difference between them can be mainly due to that. The bare film that its change counts from lies on another cut of the crystal, so that change includes rearranging the film from one cut to the other.", "r²SCAN+rVV10": 6.73, "one-shot HSE06": 7.79}, {"member": "3 × (HF taken up) on each face", "note": "It lies on another cut of the crystal than the one that breaks the fewest bonds, on which it ended higher or left its phase. Its cut leaves part of a rumpled layer on each face, so each of its layers here joins parts of two. Like films may lie on either cut, and a difference between them can be mainly due to that. The bare film that its change counts from lies on another cut of the crystal, so that change includes rearranging the film from one cut to the other.", "r²SCAN+rVV10": 6.88, "one-shot HSE06": 7.94}, {"member": "2 × (HCl taken up) on each face", "note": "It lies on another cut of the crystal than the one that breaks the fewest bonds, on which it ended higher or left its phase. Its cut leaves part of a rumpled layer on each face, so each of its layers here joins parts of two. Like films may lie on either cut, and a difference between them can be mainly due to that. The bare film that its change counts from lies on another cut of the crystal, so that change includes rearranging the film from one cut to the other.", "r²SCAN+rVV10": 7.07, "one-shot HSE06": 8.13}, {"member": "1 × (NH3 taken up) on each face", "r²SCAN+rVV10": 4.07, "one-shot HSE06": 5.13}, {"member": "2 × (NH3 taken up) on each face", "note": "It lies on another cut of the crystal than the one that breaks the fewest bonds, on which it ended higher or left its phase. Its cut leaves part of a rumpled layer on each face, so each of its layers here joins parts of two. Like films may lie on either cut, and a difference between them can be mainly due to that. The bare film that its change counts from lies on another cut of the crystal, so that change includes rearranging the film from one cut to the other.", "r²SCAN+rVV10": 4.0, "one-shot HSE06": 5.06}, {"member": "1 × (O replaced by 2 F) on each face", "r²SCAN+rVV10": 7.06, "one-shot HSE06": 8.12}, {"member": "2 × (O replaced by 2 F) on each face", "note": "It lies on another cut of the crystal than the one that breaks the fewest bonds, on which it ended higher or left its phase. Its cut leaves part of a rumpled layer on each face, so each of its layers here joins parts of two. Like films may lie on either cut, and a difference between them can be mainly due to that. The bare film that its change counts from lies on another cut of the crystal, so that change includes rearranging the film from one cut to the other.", "r²SCAN+rVV10": 7.61, "one-shot HSE06": 8.67}, {"member": "1 × (O replaced by 2 Cl) on each face", "r²SCAN+rVV10": 7.15, "one-shot HSE06": 8.21}, {"member": "2 × (O replaced by NH) on each face", "note": "The gap of the film is only 0.20 eV in r²SCAN+rVV10, so electrons may have moved between its faces or into empty states. Its k-mesh is then too coarse, so its energies and the vacuum's step are unsure, and no band edge is given."}, {"member": "1 × (3 O replaced by 2 N) on each face", "r²SCAN+rVV10": 5.68, "one-shot HSE06": 6.74}, {"member": "1 × (O added as a peroxide) on each face", "r²SCAN+rVV10": 7.21, "one-shot HSE06": 8.27}], "agreement": {"margin": 0.05, "one-shot HSE06 against r²SCAN+rVV10": {"on_each_member's_sign": {"agree": 13, "disagree": 0}, "on_each_pair's_order": {"agree": 77, "disagree": 0, "too_close_to_tell": 1}, "mean_difference": 1.06, "mean_absolute_difference_as_percent_of_the_mean_size": 17.1, "mean_absolute_difference_in_changes_between_members_as_percent_of_their_mean_size": 0.0}}}, {"quantity": "the mean surface stress, in N/m", "methods_and_checks": [{"for": ["bare"], "about": "Single points, in VASP unless another code is named, on r²SCAN+rVV10 structures that the learned potential PET-MAD searched, at 0 K with static nuclei. One-shot HSE06 is HSE06's energy and levels on r²SCAN+rVV10's orbitals, without self-consistency. It hasn't been checked against measurements. A search with twice the effort, from another seed, found a lower form, by over 0.02 J/m², in 0 of 40 bare films that keep their phase. The largest gain was 0.00 J/m², or 0% of their mean surface energy. The records give the forms so found, but a film with no such start may have missed as much."}, {"for": ["1 × (H2O taken up) on each face", "2 × (H2O taken up) on each face", "3 × (H2O taken up) on each face", "5 × (H2O taken up) on each face", "2 × (HF taken up) on each face", "3 × (HF taken up) on each face", "2 × (HCl taken up) on each face", "1 × (NH3 taken up) on each face", "2 × (NH3 taken up) on each face", "1 × (O replaced by 2 F) on each face", "2 × (O replaced by 2 F) on each face", "1 × (O replaced by 2 Cl) on each face", "2 × (O replaced by NH) on each face", "1 × (3 O replaced by 2 N) on each face", "1 × (O added as a peroxide) on each face"], "about": "Single points, in VASP unless another code is named, on r²SCAN+rVV10 structures that the learned potential PET-MAD searched, at 0 K with static nuclei. One-shot HSE06 is HSE06's energy and levels on r²SCAN+rVV10's orbitals, without self-consistency. It hasn't been checked against measurements. A search with twice the effort, from another seed, found a lower form, by over 0.02 J/m², in 3 of 34 films with an ending or moved ions that keep their phase. The largest gain was 0.09 J/m², or 8% of their mean surface energy. The records give the forms so found, but a film with no such start may have missed as much."}], "members": [{"member": "bare", "r²SCAN+rVV10": -1.38}, {"member": "1 × (H2O taken up) on each face", "r²SCAN+rVV10": -0.11}, {"member": "2 × (H2O taken up) on each face", "note": "It lies on another cut of the crystal than the one that breaks the fewest bonds, on which it ended higher or left its phase. Its cut leaves part of a rumpled layer on each face, so each of its layers here joins parts of two. Like films may lie on either cut, and a difference between them can be mainly due to that. The bare film that its change counts from lies on another cut of the crystal, so that change includes rearranging the film from one cut to the other.", "r²SCAN+rVV10": 0.46}, {"member": "3 × (H2O taken up) on each face", "note": "It lies on another cut of the crystal than the one that breaks the fewest bonds, on which it ended higher or left its phase. Its cut leaves part of a rumpled layer on each face, so each of its layers here joins parts of two. Like films may lie on either cut, and a difference between them can be mainly due to that. The bare film that its change counts from lies on another cut of the crystal, so that change includes rearranging the film from one cut to the other. Some of its molecules are on no cation, and its levels depend on how those are turned, so they aren't compared.", "r²SCAN+rVV10": -0.58}, {"member": "5 × (H2O taken up) on each face", "note": "It lies on another cut of the crystal than the one that breaks the fewest bonds, on which it ended higher or left its phase. Its cut leaves part of a rumpled layer on each face, so each of its layers here joins parts of two. Like films may lie on either cut, and a difference between them can be mainly due to that. The bare film that its change counts from lies on another cut of the crystal, so that change includes rearranging the film from one cut to the other. Some of its molecules are on no cation, and its levels depend on how those are turned, so they aren't compared.", "r²SCAN+rVV10": 0.05}, {"member": "2 × (HF taken up) on each face", "note": "It lies on another cut of the crystal than the one that breaks the fewest bonds, on which it ended higher or left its phase. Its cut leaves part of a rumpled layer on each face, so each of its layers here joins parts of two. Like films may lie on either cut, and a difference between them can be mainly due to that. The bare film that its change counts from lies on another cut of the crystal, so that change includes rearranging the film from one cut to the other.", "r²SCAN+rVV10": 0.3}, {"member": "3 × (HF taken up) on each face", "note": "It lies on another cut of the crystal than the one that breaks the fewest bonds, on which it ended higher or left its phase. Its cut leaves part of a rumpled layer on each face, so each of its layers here joins parts of two. Like films may lie on either cut, and a difference between them can be mainly due to that. The bare film that its change counts from lies on another cut of the crystal, so that change includes rearranging the film from one cut to the other.", "r²SCAN+rVV10": -0.78}, {"member": "2 × (HCl taken up) on each face", "note": "It lies on another cut of the crystal than the one that breaks the fewest bonds, on which it ended higher or left its phase. Its cut leaves part of a rumpled layer on each face, so each of its layers here joins parts of two. Like films may lie on either cut, and a difference between them can be mainly due to that. The bare film that its change counts from lies on another cut of the crystal, so that change includes rearranging the film from one cut to the other.", "r²SCAN+rVV10": -1.33}, {"member": "1 × (NH3 taken up) on each face", "r²SCAN+rVV10": -0.48}, {"member": "2 × (NH3 taken up) on each face", "note": "It lies on another cut of the crystal than the one that breaks the fewest bonds, on which it ended higher or left its phase. Its cut leaves part of a rumpled layer on each face, so each of its layers here joins parts of two. Like films may lie on either cut, and a difference between them can be mainly due to that. The bare film that its change counts from lies on another cut of the crystal, so that change includes rearranging the film from one cut to the other.", "r²SCAN+rVV10": -0.09}, {"member": "1 × (O replaced by 2 F) on each face", "r²SCAN+rVV10": 0.56}, {"member": "2 × (O replaced by 2 F) on each face", "note": "It lies on another cut of the crystal than the one that breaks the fewest bonds, on which it ended higher or left its phase. Its cut leaves part of a rumpled layer on each face, so each of its layers here joins parts of two. Like films may lie on either cut, and a difference between them can be mainly due to that. The bare film that its change counts from lies on another cut of the crystal, so that change includes rearranging the film from one cut to the other.", "r²SCAN+rVV10": -0.08}, {"member": "1 × (O replaced by 2 Cl) on each face", "r²SCAN+rVV10": -0.78}, {"member": "2 × (O replaced by NH) on each face", "note": "The gap of the film is only 0.20 eV in r²SCAN+rVV10, so electrons may have moved between its faces or into empty states. Its k-mesh is then too coarse, so its energies and the vacuum's step are unsure, and no band edge is given.", "r²SCAN+rVV10": -1.97}, {"member": "1 × (3 O replaced by 2 N) on each face", "r²SCAN+rVV10": -2.93}, {"member": "1 × (O added as a peroxide) on each face", "r²SCAN+rVV10": -0.8}]}, {"quantity": "the polar shift in the film's middle, as a percentage of the crystal's", "methods_and_checks": [{"for": ["bare"], "about": "Single points, in VASP unless another code is named, on r²SCAN+rVV10 structures that the learned potential PET-MAD searched, at 0 K with static nuclei. One-shot HSE06 is HSE06's energy and levels on r²SCAN+rVV10's orbitals, without self-consistency. It hasn't been checked against measurements. A search with twice the effort, from another seed, found a lower form, by over 0.02 J/m², in 0 of 40 bare films that keep their phase. The largest gain was 0.00 J/m², or 0% of their mean surface energy. The records give the forms so found, but a film with no such start may have missed as much."}, {"for": ["1 × (H2O taken up) on each face", "2 × (H2O taken up) on each face", "3 × (H2O taken up) on each face", "5 × (H2O taken up) on each face", "2 × (HF taken up) on each face", "3 × (HF taken up) on each face", "2 × (HCl taken up) on each face", "1 × (NH3 taken up) on each face", "2 × (NH3 taken up) on each face", "2 × (O replaced by NH) on each face"], "about": "Single points, in VASP unless another code is named, on r²SCAN+rVV10 structures that the learned potential PET-MAD searched, at 0 K with static nuclei. One-shot HSE06 is HSE06's energy and levels on r²SCAN+rVV10's orbitals, without self-consistency. It hasn't been checked against measurements. A search with twice the effort, from another seed, found a lower form, by over 0.02 J/m², in 3 of 34 films with an ending or moved ions that keep their phase. The largest gain was 0.09 J/m², or 8% of their mean surface energy. The records give the forms so found, but a film with no such start may have missed as much. With hydrogen on the faces, the levels depend on which of several nearly tied arrangements is lowest. In 33 of our first 94 watered films with several forms, those within 0.1 eV of each other differed by over 0.5 eV in the vacuum's step, and by up to 1.9 eV, or 30% of an ionisation energy."}, {"for": ["1 × (O replaced by 2 F) on each face", "2 × (O replaced by 2 F) on each face", "1 × (O replaced by 2 Cl) on each face", "1 × (3 O replaced by 2 N) on each face", "1 × (O added as a peroxide) on each face"], "about": "Single points, in VASP unless another code is named, on r²SCAN+rVV10 structures that the learned potential PET-MAD searched, at 0 K with static nuclei. One-shot HSE06 is HSE06's energy and levels on r²SCAN+rVV10's orbitals, without self-consistency. It hasn't been checked against measurements. A search with twice the effort, from another seed, found a lower form, by over 0.02 J/m², in 3 of 34 films with an ending or moved ions that keep their phase. The largest gain was 0.09 J/m², or 8% of their mean surface energy. The records give the forms so found, but a film with no such start may have missed as much."}], "members": [{"member": "bare", "r²SCAN+rVV10": 101.0}, {"member": "1 × (H2O taken up) on each face", "r²SCAN+rVV10": 100.0}, {"member": "2 × (H2O taken up) on each face", "note": "It lies on another cut of the crystal than the one that breaks the fewest bonds, on which it ended higher or left its phase. Its cut leaves part of a rumpled layer on each face, so each of its layers here joins parts of two. Like films may lie on either cut, and a difference between them can be mainly due to that. The bare film that its change counts from lies on another cut of the crystal, so that change includes rearranging the film from one cut to the other.", "r²SCAN+rVV10": 100.0}, {"member": "3 × (H2O taken up) on each face", "note": "It lies on another cut of the crystal than the one that breaks the fewest bonds, on which it ended higher or left its phase. Its cut leaves part of a rumpled layer on each face, so each of its layers here joins parts of two. Like films may lie on either cut, and a difference between them can be mainly due to that. The bare film that its change counts from lies on another cut of the crystal, so that change includes rearranging the film from one cut to the other. Some of its molecules are on no cation, and its levels depend on how those are turned, so they aren't compared.", "r²SCAN+rVV10": 100.0}, {"member": "5 × (H2O taken up) on each face", "note": "It lies on another cut of the crystal than the one that breaks the fewest bonds, on which it ended higher or left its phase. Its cut leaves part of a rumpled layer on each face, so each of its layers here joins parts of two. Like films may lie on either cut, and a difference between them can be mainly due to that. The bare film that its change counts from lies on another cut of the crystal, so that change includes rearranging the film from one cut to the other. Some of its molecules are on no cation, and its levels depend on how those are turned, so they aren't compared.", "r²SCAN+rVV10": 100.0}, {"member": "2 × (HF taken up) on each face", "note": "It lies on another cut of the crystal than the one that breaks the fewest bonds, on which it ended higher or left its phase. Its cut leaves part of a rumpled layer on each face, so each of its layers here joins parts of two. Like films may lie on either cut, and a difference between them can be mainly due to that. The bare film that its change counts from lies on another cut of the crystal, so that change includes rearranging the film from one cut to the other.", "r²SCAN+rVV10": 100.0}, {"member": "3 × (HF taken up) on each face", "note": "It lies on another cut of the crystal than the one that breaks the fewest bonds, on which it ended higher or left its phase. Its cut leaves part of a rumpled layer on each face, so each of its layers here joins parts of two. Like films may lie on either cut, and a difference between them can be mainly due to that. The bare film that its change counts from lies on another cut of the crystal, so that change includes rearranging the film from one cut to the other.", "r²SCAN+rVV10": 100.0}, {"member": "2 × (HCl taken up) on each face", "note": "It lies on another cut of the crystal than the one that breaks the fewest bonds, on which it ended higher or left its phase. Its cut leaves part of a rumpled layer on each face, so each of its layers here joins parts of two. Like films may lie on either cut, and a difference between them can be mainly due to that. The bare film that its change counts from lies on another cut of the crystal, so that change includes rearranging the film from one cut to the other.", "r²SCAN+rVV10": 100.0}, {"member": "1 × (NH3 taken up) on each face", "r²SCAN+rVV10": 100.0}, {"member": "2 × (NH3 taken up) on each face", "note": "It lies on another cut of the crystal than the one that breaks the fewest bonds, on which it ended higher or left its phase. Its cut leaves part of a rumpled layer on each face, so each of its layers here joins parts of two. Like films may lie on either cut, and a difference between them can be mainly due to that. The bare film that its change counts from lies on another cut of the crystal, so that change includes rearranging the film from one cut to the other.", "r²SCAN+rVV10": 100.0}, {"member": "1 × (O replaced by 2 F) on each face", "r²SCAN+rVV10": 100.0}, {"member": "2 × (O replaced by 2 F) on each face", "note": "It lies on another cut of the crystal than the one that breaks the fewest bonds, on which it ended higher or left its phase. Its cut leaves part of a rumpled layer on each face, so each of its layers here joins parts of two. Like films may lie on either cut, and a difference between them can be mainly due to that. The bare film that its change counts from lies on another cut of the crystal, so that change includes rearranging the film from one cut to the other.", "r²SCAN+rVV10": 100.0}, {"member": "1 × (O replaced by 2 Cl) on each face", "r²SCAN+rVV10": 100.0}, {"member": "2 × (O replaced by NH) on each face", "note": "The gap of the film is only 0.20 eV in r²SCAN+rVV10, so electrons may have moved between its faces or into empty states. Its k-mesh is then too coarse, so its energies and the vacuum's step are unsure, and no band edge is given.", "r²SCAN+rVV10": 100.0}, {"member": "1 × (3 O replaced by 2 N) on each face", "r²SCAN+rVV10": 100.0}, {"member": "1 × (O added as a peroxide) on each face", "r²SCAN+rVV10": 100.0}]}, {"quantity": "the mean surface energy of its two faces, against free H2O at 0 K, in J/m²", "methods_and_checks": ["Single points, in VASP unless another code is named, on r²SCAN+rVV10 structures that the learned potential PET-MAD searched, at 0 K with static nuclei. One-shot HSE06 is HSE06's energy and levels on r²SCAN+rVV10's orbitals, without self-consistency. r²SCAN+rVV10's adsorption energies of water, with no vibrations, against 10 heats measured on oxides' powders: 39% off on average (our mark is 25%), and 10 are too large in size; the changes between them are 59% off (mark 50%), and 26 of 33 go the right way. This missed our marks. r²SCAN+rVV10's adsorption energies of water and ammonia, with no vibrations, against 6 from thermal desorption off single faces of TiO2 and MgO: 24% off on average (our mark is 25%), and 5 are too large in size; the changes between them are 40% off (mark 50%), and 6 of 6 go the right way. This met our marks. r²SCAN+rVV10's surface energies with water, against 7 measured on powders: 62% off on average (our mark is 25%), and 0 are too large in size; the changes between them are 92% off (mark 50%), and 13 of 17 go the right way. This missed our marks. A search with twice the effort, from another seed, found a lower form, by over 0.02 J/m², in 3 of 34 films with an ending or moved ions that keep their phase. The largest gain was 0.09 J/m², or 8% of their mean surface energy. The records give the forms so found, but a film with no such start may have missed as much."], "members": [{"member": "1 × (H2O taken up) on each face", "r²SCAN+rVV10": 0.642, "r²SCAN": 0.515, "PBEsol": 0.418, "LDA": 0.41, "one-shot HSE06": 0.452}, {"member": "2 × (H2O taken up) on each face", "note": "It lies on another cut of the crystal than the one that breaks the fewest bonds, on which it ended higher or left its phase. Its cut leaves part of a rumpled layer on each face, so each of its layers here joins parts of two. Like films may lie on either cut, and a difference between them can be mainly due to that. The bare film that its change counts from lies on another cut of the crystal, so that change includes rearranging the film from one cut to the other.", "r²SCAN+rVV10": -0.212, "r²SCAN": -0.283, "PBEsol": -0.271, "LDA": -0.42, "one-shot HSE06": -0.291}, {"member": "3 × (H2O taken up) on each face", "note": "It lies on another cut of the crystal than the one that breaks the fewest bonds, on which it ended higher or left its phase. Its cut leaves part of a rumpled layer on each face, so each of its layers here joins parts of two. Like films may lie on either cut, and a difference between them can be mainly due to that. The bare film that its change counts from lies on another cut of the crystal, so that change includes rearranging the film from one cut to the other. Some of its molecules are on no cation, and its levels depend on how those are turned, so they aren't compared.", "r²SCAN+rVV10": -0.599, "r²SCAN": -0.611, "PBEsol": -0.671, "LDA": -1.027, "one-shot HSE06": -0.54}, {"member": "5 × (H2O taken up) on each face", "note": "It lies on another cut of the crystal than the one that breaks the fewest bonds, on which it ended higher or left its phase. Its cut leaves part of a rumpled layer on each face, so each of its layers here joins parts of two. Like films may lie on either cut, and a difference between them can be mainly due to that. The bare film that its change counts from lies on another cut of the crystal, so that change includes rearranging the film from one cut to the other. Some of its molecules are on no cation, and its levels depend on how those are turned, so they aren't compared.", "r²SCAN+rVV10": -1.247, "r²SCAN": -1.173, "PBEsol": -1.26, "LDA": -1.838, "one-shot HSE06": -1.006}], "agreement": {"margin": 0.02, "all methods": {"on_each_member's_sign": {"agree": 4, "disagree": 0}, "on_each_pair's_order": {"agree": 6, "disagree": 0}}, "r²SCAN against r²SCAN+rVV10": {"on_each_member's_sign": {"agree": 4, "disagree": 0}, "on_each_pair's_order": {"agree": 6, "disagree": 0}, "mean_difference": -0.034, "mean_absolute_difference_as_percent_of_the_mean_size": 10.5, "mean_absolute_difference_in_changes_between_members_as_percent_of_their_mean_size": 10.9}, "PBEsol against r²SCAN+rVV10": {"on_each_member's_sign": {"agree": 4, "disagree": 0}, "on_each_pair's_order": {"agree": 6, "disagree": 0}, "mean_difference": -0.092, "mean_absolute_difference_as_percent_of_the_mean_size": 13.6, "mean_absolute_difference_in_changes_between_members_as_percent_of_their_mean_size": 10.7}, "LDA against r²SCAN+rVV10": {"on_each_member's_sign": {"agree": 4, "disagree": 0}, "on_each_pair's_order": {"agree": 6, "disagree": 0}, "mean_difference": -0.365, "mean_absolute_difference_as_percent_of_the_mean_size": 54.0, "mean_absolute_difference_in_changes_between_members_as_percent_of_their_mean_size": 22.2}, "one-shot HSE06 against r²SCAN+rVV10": {"on_each_member's_sign": {"agree": 4, "disagree": 0}, "on_each_pair's_order": {"agree": 6, "disagree": 0}, "mean_difference": 0.00775, "mean_absolute_difference_as_percent_of_the_mean_size": 21.1, "mean_absolute_difference_in_changes_between_members_as_percent_of_their_mean_size": 23.6}}}, {"quantity": "the film's energy over the compound's usual crystal, against free H2O at 0 K, in meV per cation", "methods_and_checks": ["Single points, in VASP unless another code is named, on r²SCAN+rVV10 structures that the learned potential PET-MAD searched, at 0 K with static nuclei. One-shot HSE06 is HSE06's energy and levels on r²SCAN+rVV10's orbitals, without self-consistency. r²SCAN+rVV10's adsorption energies of water, with no vibrations, against 10 heats measured on oxides' powders: 39% off on average (our mark is 25%), and 10 are too large in size; the changes between them are 59% off (mark 50%), and 26 of 33 go the right way. This missed our marks. r²SCAN+rVV10's adsorption energies of water and ammonia, with no vibrations, against 6 from thermal desorption off single faces of TiO2 and MgO: 24% off on average (our mark is 25%), and 5 are too large in size; the changes between them are 40% off (mark 50%), and 6 of 6 go the right way. This met our marks. r²SCAN+rVV10's surface energies with water, against 7 measured on powders: 62% off on average (our mark is 25%), and 0 are too large in size; the changes between them are 92% off (mark 50%), and 13 of 17 go the right way. This missed our marks. A search with twice the effort, from another seed, found a lower form, by over 0.02 J/m², in 3 of 34 films with an ending or moved ions that keep their phase. The largest gain was 0.09 J/m², or 8% of their mean surface energy. The records give the forms so found, but a film with no such start may have missed as much."], "members": [{"member": "1 × (H2O taken up) on each face", "r²SCAN+rVV10": 112.2, "r²SCAN": 90.0, "PBEsol": 73.0, "LDA": 71.6, "one-shot HSE06": 79.0}, {"member": "2 × (H2O taken up) on each face", "note": "It lies on another cut of the crystal than the one that breaks the fewest bonds, on which it ended higher or left its phase. Its cut leaves part of a rumpled layer on each face, so each of its layers here joins parts of two. Like films may lie on either cut, and a difference between them can be mainly due to that. The bare film that its change counts from lies on another cut of the crystal, so that change includes rearranging the film from one cut to the other.", "r²SCAN+rVV10": -37.1, "r²SCAN": -49.4, "PBEsol": -47.4, "LDA": -73.3, "one-shot HSE06": -50.8}, {"member": "3 × (H2O taken up) on each face", "note": "It lies on another cut of the crystal than the one that breaks the fewest bonds, on which it ended higher or left its phase. Its cut leaves part of a rumpled layer on each face, so each of its layers here joins parts of two. Like films may lie on either cut, and a difference between them can be mainly due to that. The bare film that its change counts from lies on another cut of the crystal, so that change includes rearranging the film from one cut to the other. Some of its molecules are on no cation, and its levels depend on how those are turned, so they aren't compared.", "r²SCAN+rVV10": -104.7, "r²SCAN": -106.7, "PBEsol": -117.2, "LDA": -179.4, "one-shot HSE06": -94.3}, {"member": "5 × (H2O taken up) on each face", "note": "It lies on another cut of the crystal than the one that breaks the fewest bonds, on which it ended higher or left its phase. Its cut leaves part of a rumpled layer on each face, so each of its layers here joins parts of two. Like films may lie on either cut, and a difference between them can be mainly due to that. The bare film that its change counts from lies on another cut of the crystal, so that change includes rearranging the film from one cut to the other. Some of its molecules are on no cation, and its levels depend on how those are turned, so they aren't compared.", "r²SCAN+rVV10": -218.0, "r²SCAN": -205.1, "PBEsol": -220.2, "LDA": -321.3, "one-shot HSE06": -175.8}], "agreement": {"margin": 3.0, "all methods": {"on_each_member's_sign": {"agree": 4, "disagree": 0}, "on_each_pair's_order": {"agree": 6, "disagree": 0}}, "r²SCAN against r²SCAN+rVV10": {"on_each_member's_sign": {"agree": 4, "disagree": 0}, "on_each_pair's_order": {"agree": 6, "disagree": 0}, "mean_difference": -5.9, "mean_absolute_difference_as_percent_of_the_mean_size": 10.5, "mean_absolute_difference_in_changes_between_members_as_percent_of_their_mean_size": 10.9}, "PBEsol against r²SCAN+rVV10": {"on_each_member's_sign": {"agree": 4, "disagree": 0}, "on_each_pair's_order": {"agree": 6, "disagree": 0}, "mean_difference": -16.0, "mean_absolute_difference_as_percent_of_the_mean_size": 13.6, "mean_absolute_difference_in_changes_between_members_as_percent_of_their_mean_size": 10.7}, "LDA against r²SCAN+rVV10": {"on_each_member's_sign": {"agree": 4, "disagree": 0}, "on_each_pair's_order": {"agree": 6, "disagree": 0}, "mean_difference": -63.7, "mean_absolute_difference_as_percent_of_the_mean_size": 54.0, "mean_absolute_difference_in_changes_between_members_as_percent_of_their_mean_size": 22.2}, "one-shot HSE06 against r²SCAN+rVV10": {"on_each_member's_sign": {"agree": 4, "disagree": 0}, "on_each_pair's_order": {"agree": 6, "disagree": 0}, "mean_difference": 1.42, "mean_absolute_difference_as_percent_of_the_mean_size": 21.1, "mean_absolute_difference_in_changes_between_members_as_percent_of_their_mean_size": 23.7}}}, {"quantity": "the energy of the change from the bare film, against free H2O at 0 K, in eV for each (H2O taken up)", "methods_and_checks": ["Single points, in VASP unless another code is named, on r²SCAN+rVV10 structures that the learned potential PET-MAD searched, at 0 K with static nuclei. One-shot HSE06 is HSE06's energy and levels on r²SCAN+rVV10's orbitals, without self-consistency. r²SCAN+rVV10's adsorption energies of water, with no vibrations, against 10 heats measured on oxides' powders: 39% off on average (our mark is 25%), and 10 are too large in size; the changes between them are 59% off (mark 50%), and 26 of 33 go the right way. This missed our marks. r²SCAN+rVV10's adsorption energies of water and ammonia, with no vibrations, against 6 from thermal desorption off single faces of TiO2 and MgO: 24% off on average (our mark is 25%), and 5 are too large in size; the changes between them are 40% off (mark 50%), and 6 of 6 go the right way. This met our marks. r²SCAN+rVV10's surface energies with water, against 7 measured on powders: 62% off on average (our mark is 25%), and 0 are too large in size; the changes between them are 92% off (mark 50%), and 13 of 17 go the right way. This missed our marks. A search with twice the effort, from another seed, found a lower form, by over 0.02 J/m², in 3 of 34 films with an ending or moved ions that keep their phase. The largest gain was 0.09 J/m², or 8% of their mean surface energy. The records give the forms so found, but a film with no such start may have missed as much."], "members": [{"member": "1 × (H2O taken up) on each face", "r²SCAN+rVV10": -1.364, "r²SCAN": -1.263, "PBEsol": -1.22, "LDA": -1.518, "one-shot HSE06": -1.167}, {"member": "2 × (H2O taken up) on each face", "note": "It lies on another cut of the crystal than the one that breaks the fewest bonds, on which it ended higher or left its phase. Its cut leaves part of a rumpled layer on each face, so each of its layers here joins parts of two. Like films may lie on either cut, and a difference between them can be mainly due to that. The bare film that its change counts from lies on another cut of the crystal, so that change includes rearranging the film from one cut to the other.", "r²SCAN+rVV10": -1.578, "r²SCAN": -1.468, "PBEsol": -1.332, "LDA": -1.629, "one-shot HSE06": -1.363}, {"member": "3 × (H2O taken up) on each face", "note": "It lies on another cut of the crystal than the one that breaks the fewest bonds, on which it ended higher or left its phase. Its cut leaves part of a rumpled layer on each face, so each of its layers here joins parts of two. Like films may lie on either cut, and a difference between them can be mainly due to that. The bare film that its change counts from lies on another cut of the crystal, so that change includes rearranging the film from one cut to the other. Some of its molecules are on no cation, and its levels depend on how those are turned, so they aren't compared.", "r²SCAN+rVV10": -1.322, "r²SCAN": -1.208, "PBEsol": -1.168, "LDA": -1.51, "one-shot HSE06": -1.083}, {"member": "5 × (H2O taken up) on each face", "note": "It lies on another cut of the crystal than the one that breaks the fewest bonds, on which it ended higher or left its phase. Its cut leaves part of a rumpled layer on each face, so each of its layers here joins parts of two. Like films may lie on either cut, and a difference between them can be mainly due to that. The bare film that its change counts from lies on another cut of the crystal, so that change includes rearranging the film from one cut to the other. Some of its molecules are on no cation, and its levels depend on how those are turned, so they aren't compared.", "r²SCAN+rVV10": -1.065, "r²SCAN": -0.961, "PBEsol": -0.948, "LDA": -1.247, "one-shot HSE06": -0.845}], "agreement": {"margin": 0.03, "all methods": {"on_each_member's_sign": {"agree": 4, "disagree": 0}, "on_each_pair's_order": {"agree": 5, "disagree": 0, "too_close_to_tell": 1}}, "r²SCAN against r²SCAN+rVV10": {"on_each_member's_sign": {"agree": 4, "disagree": 0}, "on_each_pair's_order": {"agree": 6, "disagree": 0}, "mean_difference": 0.107, "mean_absolute_difference_as_percent_of_the_mean_size": 8.1, "mean_absolute_difference_in_changes_between_members_as_percent_of_their_mean_size": 2.8}, "PBEsol against r²SCAN+rVV10": {"on_each_member's_sign": {"agree": 4, "disagree": 0}, "on_each_pair's_order": {"agree": 6, "disagree": 0}, "mean_difference": 0.165, "mean_absolute_difference_as_percent_of_the_mean_size": 12.4, "mean_absolute_difference_in_changes_between_members_as_percent_of_their_mean_size": 25.1}, "LDA against r²SCAN+rVV10": {"on_each_member's_sign": {"agree": 4, "disagree": 0}, "on_each_pair's_order": {"agree": 5, "disagree": 0, "too_close_to_tell": 1}, "mean_difference": -0.144, "mean_absolute_difference_as_percent_of_the_mean_size": 10.8, "mean_absolute_difference_in_changes_between_members_as_percent_of_their_mean_size": 27.8}, "one-shot HSE06 against r²SCAN+rVV10": {"on_each_member's_sign": {"agree": 4, "disagree": 0}, "on_each_pair's_order": {"agree": 6, "disagree": 0}, "mean_difference": 0.218, "mean_absolute_difference_as_percent_of_the_mean_size": 16.3, "mean_absolute_difference_in_changes_between_members_as_percent_of_their_mean_size": 8.3}}}, {"quantity": "the mean surface energy of its two faces, against free HF at 0 K, in J/m²", "methods_and_checks": ["Single points, in VASP unless another code is named, on r²SCAN+rVV10 structures that the learned potential PET-MAD searched, at 0 K with static nuclei. One-shot HSE06 is HSE06's energy and levels on r²SCAN+rVV10's orbitals, without self-consistency. It hasn't been checked against measurements. A search with twice the effort, from another seed, found a lower form, by over 0.02 J/m², in 3 of 34 films with an ending or moved ions that keep their phase. The largest gain was 0.09 J/m², or 8% of their mean surface energy. The records give the forms so found, but a film with no such start may have missed as much."], "members": [{"member": "2 × (HF taken up) on each face", "note": "It lies on another cut of the crystal than the one that breaks the fewest bonds, on which it ended higher or left its phase. Its cut leaves part of a rumpled layer on each face, so each of its layers here joins parts of two. Like films may lie on either cut, and a difference between them can be mainly due to that. The bare film that its change counts from lies on another cut of the crystal, so that change includes rearranging the film from one cut to the other.", "r²SCAN+rVV10": -0.484, "r²SCAN": -0.591, "PBEsol": -0.485, "LDA": -0.576, "one-shot HSE06": -0.612}, {"member": "3 × (HF taken up) on each face", "note": "It lies on another cut of the crystal than the one that breaks the fewest bonds, on which it ended higher or left its phase. Its cut leaves part of a rumpled layer on each face, so each of its layers here joins parts of two. Like films may lie on either cut, and a difference between them can be mainly due to that. The bare film that its change counts from lies on another cut of the crystal, so that change includes rearranging the film from one cut to the other.", "r²SCAN+rVV10": -0.905, "r²SCAN": -0.945, "PBEsol": -0.868, "LDA": -1.206, "one-shot HSE06": -0.839}], "agreement": {"margin": 0.02, "all methods": {"on_each_member's_sign": {"agree": 2, "disagree": 0}, "on_each_pair's_order": {"agree": 1, "disagree": 0}}, "r²SCAN against r²SCAN+rVV10": {"on_each_member's_sign": {"agree": 2, "disagree": 0}, "on_each_pair's_order": {"agree": 1, "disagree": 0}, "mean_difference": -0.0735, "mean_absolute_difference_as_percent_of_the_mean_size": 10.6, "mean_absolute_difference_in_changes_between_members_as_percent_of_their_mean_size": 15.9}, "PBEsol against r²SCAN+rVV10": {"on_each_member's_sign": {"agree": 2, "disagree": 0}, "on_each_pair's_order": {"agree": 1, "disagree": 0}, "mean_difference": 0.018, "mean_absolute_difference_as_percent_of_the_mean_size": 2.7, "mean_absolute_difference_in_changes_between_members_as_percent_of_their_mean_size": 9.0}, "LDA against r²SCAN+rVV10": {"on_each_member's_sign": {"agree": 2, "disagree": 0}, "on_each_pair's_order": {"agree": 1, "disagree": 0}, "mean_difference": -0.196, "mean_absolute_difference_as_percent_of_the_mean_size": 28.3, "mean_absolute_difference_in_changes_between_members_as_percent_of_their_mean_size": 49.6}, "one-shot HSE06 against r²SCAN+rVV10": {"on_each_member's_sign": {"agree": 2, "disagree": 0}, "on_each_pair's_order": {"agree": 1, "disagree": 0}, "mean_difference": -0.031, "mean_absolute_difference_as_percent_of_the_mean_size": 14.0, "mean_absolute_difference_in_changes_between_members_as_percent_of_their_mean_size": 46.1}}}, {"quantity": "the film's energy over the compound's usual crystal, against free HF at 0 K, in meV per cation", "methods_and_checks": ["Single points, in VASP unless another code is named, on r²SCAN+rVV10 structures that the learned potential PET-MAD searched, at 0 K with static nuclei. One-shot HSE06 is HSE06's energy and levels on r²SCAN+rVV10's orbitals, without self-consistency. It hasn't been checked against measurements. A search with twice the effort, from another seed, found a lower form, by over 0.02 J/m², in 3 of 34 films with an ending or moved ions that keep their phase. The largest gain was 0.09 J/m², or 8% of their mean surface energy. The records give the forms so found, but a film with no such start may have missed as much."], "members": [{"member": "2 × (HF taken up) on each face", "note": "It lies on another cut of the crystal than the one that breaks the fewest bonds, on which it ended higher or left its phase. Its cut leaves part of a rumpled layer on each face, so each of its layers here joins parts of two. Like films may lie on either cut, and a difference between them can be mainly due to that. The bare film that its change counts from lies on another cut of the crystal, so that change includes rearranging the film from one cut to the other.", "r²SCAN+rVV10": -84.6, "r²SCAN": -103.3, "PBEsol": -84.8, "LDA": -100.6, "one-shot HSE06": -106.9}, {"member": "3 × (HF taken up) on each face", "note": "It lies on another cut of the crystal than the one that breaks the fewest bonds, on which it ended higher or left its phase. Its cut leaves part of a rumpled layer on each face, so each of its layers here joins parts of two. Like films may lie on either cut, and a difference between them can be mainly due to that. The bare film that its change counts from lies on another cut of the crystal, so that change includes rearranging the film from one cut to the other.", "r²SCAN+rVV10": -158.1, "r²SCAN": -165.1, "PBEsol": -151.6, "LDA": -210.7, "one-shot HSE06": -146.7}], "agreement": {"margin": 3.0, "all methods": {"on_each_member's_sign": {"agree": 2, "disagree": 0}, "on_each_pair's_order": {"agree": 1, "disagree": 0}}, "r²SCAN against r²SCAN+rVV10": {"on_each_member's_sign": {"agree": 2, "disagree": 0}, "on_each_pair's_order": {"agree": 1, "disagree": 0}, "mean_difference": -12.9, "mean_absolute_difference_as_percent_of_the_mean_size": 10.6, "mean_absolute_difference_in_changes_between_members_as_percent_of_their_mean_size": 15.9}, "PBEsol against r²SCAN+rVV10": {"on_each_member's_sign": {"agree": 2, "disagree": 0}, "on_each_pair's_order": {"agree": 1, "disagree": 0}, "mean_difference": 3.15, "mean_absolute_difference_as_percent_of_the_mean_size": 2.8, "mean_absolute_difference_in_changes_between_members_as_percent_of_their_mean_size": 9.1}, "LDA against r²SCAN+rVV10": {"on_each_member's_sign": {"agree": 2, "disagree": 0}, "on_each_pair's_order": {"agree": 1, "disagree": 0}, "mean_difference": -34.3, "mean_absolute_difference_as_percent_of_the_mean_size": 28.3, "mean_absolute_difference_in_changes_between_members_as_percent_of_their_mean_size": 49.8}, "one-shot HSE06 against r²SCAN+rVV10": {"on_each_member's_sign": {"agree": 2, "disagree": 0}, "on_each_pair's_order": {"agree": 1, "disagree": 0}, "mean_difference": -5.45, "mean_absolute_difference_as_percent_of_the_mean_size": 13.9, "mean_absolute_difference_in_changes_between_members_as_percent_of_their_mean_size": 45.9}}}, {"quantity": "the energy of the change from the bare film, against free HF at 0 K, in eV for each (HF taken up)", "methods_and_checks": ["Single points, in VASP unless another code is named, on r²SCAN+rVV10 structures that the learned potential PET-MAD searched, at 0 K with static nuclei. One-shot HSE06 is HSE06's energy and levels on r²SCAN+rVV10's orbitals, without self-consistency. It hasn't been checked against measurements. A search with twice the effort, from another seed, found a lower form, by over 0.02 J/m², in 3 of 34 films with an ending or moved ions that keep their phase. The largest gain was 0.09 J/m², or 8% of their mean surface energy. The records give the forms so found, but a film with no such start may have missed as much."], "members": [{"member": "2 × (HF taken up) on each face", "note": "It lies on another cut of the crystal than the one that breaks the fewest bonds, on which it ended higher or left its phase. Its cut leaves part of a rumpled layer on each face, so each of its layers here joins parts of two. Like films may lie on either cut, and a difference between them can be mainly due to that. The bare film that its change counts from lies on another cut of the crystal, so that change includes rearranging the film from one cut to the other.", "r²SCAN+rVV10": -1.863, "r²SCAN": -1.791, "PBEsol": -1.557, "LDA": -1.792, "one-shot HSE06": -1.699}, {"member": "3 × (HF taken up) on each face", "note": "It lies on another cut of the crystal than the one that breaks the fewest bonds, on which it ended higher or left its phase. Its cut leaves part of a rumpled layer on each face, so each of its layers here joins parts of two. Like films may lie on either cut, and a difference between them can be mainly due to that. The bare film that its change counts from lies on another cut of the crystal, so that change includes rearranging the film from one cut to the other.", "r²SCAN+rVV10": -1.536, "r²SCAN": -1.442, "PBEsol": -1.305, "LDA": -1.635, "one-shot HSE06": -1.292}], "agreement": {"margin": 0.03, "all methods": {"on_each_member's_sign": {"agree": 2, "disagree": 0}, "on_each_pair's_order": {"agree": 1, "disagree": 0}}, "r²SCAN against r²SCAN+rVV10": {"on_each_member's_sign": {"agree": 2, "disagree": 0}, "on_each_pair's_order": {"agree": 1, "disagree": 0}, "mean_difference": 0.083, "mean_absolute_difference_as_percent_of_the_mean_size": 4.9, "mean_absolute_difference_in_changes_between_members_as_percent_of_their_mean_size": 6.7}, "PBEsol against r²SCAN+rVV10": {"on_each_member's_sign": {"agree": 2, "disagree": 0}, "on_each_pair's_order": {"agree": 1, "disagree": 0}, "mean_difference": 0.269, "mean_absolute_difference_as_percent_of_the_mean_size": 15.8, "mean_absolute_difference_in_changes_between_members_as_percent_of_their_mean_size": 22.9}, "LDA against r²SCAN+rVV10": {"on_each_member's_sign": {"agree": 2, "disagree": 0}, "on_each_pair's_order": {"agree": 1, "disagree": 0}, "mean_difference": -0.014, "mean_absolute_difference_as_percent_of_the_mean_size": 5.0, "mean_absolute_difference_in_changes_between_members_as_percent_of_their_mean_size": 52.0}, "one-shot HSE06 against r²SCAN+rVV10": {"on_each_member's_sign": {"agree": 2, "disagree": 0}, "on_each_pair's_order": {"agree": 1, "disagree": 0}, "mean_difference": 0.204, "mean_absolute_difference_as_percent_of_the_mean_size": 12.0, "mean_absolute_difference_in_changes_between_members_as_percent_of_their_mean_size": 24.5}}}, {"quantity": "the mean surface energy of its two faces, against free NH3 at 0 K, in J/m²", "methods_and_checks": ["Single points, in VASP unless another code is named, on r²SCAN+rVV10 structures that the learned potential PET-MAD searched, at 0 K with static nuclei. One-shot HSE06 is HSE06's energy and levels on r²SCAN+rVV10's orbitals, without self-consistency. r²SCAN+rVV10's adsorption energies of water, with no vibrations, against 10 heats measured on oxides' powders: 39% off on average (our mark is 25%), and 10 are too large in size; the changes between them are 59% off (mark 50%), and 26 of 33 go the right way. This missed our marks. r²SCAN+rVV10's adsorption energies of water and ammonia, with no vibrations, against 6 from thermal desorption off single faces of TiO2 and MgO: 24% off on average (our mark is 25%), and 5 are too large in size; the changes between them are 40% off (mark 50%), and 6 of 6 go the right way. This met our marks. r²SCAN+rVV10's surface energies with water, against 7 measured on powders: 62% off on average (our mark is 25%), and 0 are too large in size; the changes between them are 92% off (mark 50%), and 13 of 17 go the right way. This missed our marks. A search with twice the effort, from another seed, found a lower form, by over 0.02 J/m², in 3 of 34 films with an ending or moved ions that keep their phase. The largest gain was 0.09 J/m², or 8% of their mean surface energy. The records give the forms so found, but a film with no such start may have missed as much."], "members": [{"member": "1 × (NH3 taken up) on each face", "r²SCAN+rVV10": 0.628, "r²SCAN": 0.517, "PBEsol": 0.385, "LDA": 0.376, "one-shot HSE06": 0.474}, {"member": "2 × (NH3 taken up) on each face", "note": "It lies on another cut of the crystal than the one that breaks the fewest bonds, on which it ended higher or left its phase. Its cut leaves part of a rumpled layer on each face, so each of its layers here joins parts of two. Like films may lie on either cut, and a difference between them can be mainly due to that. The bare film that its change counts from lies on another cut of the crystal, so that change includes rearranging the film from one cut to the other.", "r²SCAN+rVV10": 0.016, "r²SCAN": -0.025, "PBEsol": -0.115, "LDA": -0.291, "one-shot HSE06": -0.05}], "agreement": {"margin": 0.02, "all methods": {"on_each_member's_sign": {"agree": 1, "disagree": 0, "too_close_to_tell": 1}, "on_each_pair's_order": {"agree": 1, "disagree": 0}}, "r²SCAN against r²SCAN+rVV10": {"on_each_member's_sign": {"agree": 1, "disagree": 0, "too_close_to_tell": 1}, "on_each_pair's_order": {"agree": 1, "disagree": 0}, "mean_difference": -0.076, "mean_absolute_difference_as_percent_of_the_mean_size": 23.6, "mean_absolute_difference_in_changes_between_members_as_percent_of_their_mean_size": 11.4}, "PBEsol against r²SCAN+rVV10": {"on_each_member's_sign": {"agree": 1, "disagree": 0, "too_close_to_tell": 1}, "on_each_pair's_order": {"agree": 1, "disagree": 0}, "mean_difference": -0.187, "mean_absolute_difference_as_percent_of_the_mean_size": 58.1, "mean_absolute_difference_in_changes_between_members_as_percent_of_their_mean_size": 18.3}, "LDA against r²SCAN+rVV10": {"on_each_member's_sign": {"agree": 1, "disagree": 0, "too_close_to_tell": 1}, "on_each_pair's_order": {"agree": 1, "disagree": 0}, "mean_difference": -0.279, "mean_absolute_difference_as_percent_of_the_mean_size": 86.8, "mean_absolute_difference_in_changes_between_members_as_percent_of_their_mean_size": 9.0}, "one-shot HSE06 against r²SCAN+rVV10": {"on_each_member's_sign": {"agree": 1, "disagree": 0, "too_close_to_tell": 1}, "on_each_pair's_order": {"agree": 1, "disagree": 0}, "mean_difference": -0.11, "mean_absolute_difference_as_percent_of_the_mean_size": 34.2, "mean_absolute_difference_in_changes_between_members_as_percent_of_their_mean_size": 14.4}}}, {"quantity": "the film's energy over the compound's usual crystal, against free NH3 at 0 K, in meV per cation", "methods_and_checks": ["Single points, in VASP unless another code is named, on r²SCAN+rVV10 structures that the learned potential PET-MAD searched, at 0 K with static nuclei. One-shot HSE06 is HSE06's energy and levels on r²SCAN+rVV10's orbitals, without self-consistency. r²SCAN+rVV10's adsorption energies of water, with no vibrations, against 10 heats measured on oxides' powders: 39% off on average (our mark is 25%), and 10 are too large in size; the changes between them are 59% off (mark 50%), and 26 of 33 go the right way. This missed our marks. r²SCAN+rVV10's adsorption energies of water and ammonia, with no vibrations, against 6 from thermal desorption off single faces of TiO2 and MgO: 24% off on average (our mark is 25%), and 5 are too large in size; the changes between them are 40% off (mark 50%), and 6 of 6 go the right way. This met our marks. r²SCAN+rVV10's surface energies with water, against 7 measured on powders: 62% off on average (our mark is 25%), and 0 are too large in size; the changes between them are 92% off (mark 50%), and 13 of 17 go the right way. This missed our marks. A search with twice the effort, from another seed, found a lower form, by over 0.02 J/m², in 3 of 34 films with an ending or moved ions that keep their phase. The largest gain was 0.09 J/m², or 8% of their mean surface energy. The records give the forms so found, but a film with no such start may have missed as much."], "members": [{"member": "1 × (NH3 taken up) on each face", "r²SCAN+rVV10": 109.8, "r²SCAN": 90.3, "PBEsol": 67.3, "LDA": 65.7, "one-shot HSE06": 82.8}, {"member": "2 × (NH3 taken up) on each face", "note": "It lies on another cut of the crystal than the one that breaks the fewest bonds, on which it ended higher or left its phase. Its cut leaves part of a rumpled layer on each face, so each of its layers here joins parts of two. Like films may lie on either cut, and a difference between them can be mainly due to that. The bare film that its change counts from lies on another cut of the crystal, so that change includes rearranging the film from one cut to the other.", "r²SCAN+rVV10": 2.8, "r²SCAN": -4.3, "PBEsol": -20.1, "LDA": -50.9, "one-shot HSE06": -8.8}], "agreement": {"margin": 3.0, "all methods": {"on_each_member's_sign": {"agree": 1, "disagree": 0, "too_close_to_tell": 1}, "on_each_pair's_order": {"agree": 1, "disagree": 0}}, "r²SCAN against r²SCAN+rVV10": {"on_each_member's_sign": {"agree": 1, "disagree": 0, "too_close_to_tell": 1}, "on_each_pair's_order": {"agree": 1, "disagree": 0}, "mean_difference": -13.3, "mean_absolute_difference_as_percent_of_the_mean_size": 23.6, "mean_absolute_difference_in_changes_between_members_as_percent_of_their_mean_size": 11.6}, "PBEsol against r²SCAN+rVV10": {"on_each_member's_sign": {"agree": 1, "disagree": 0, "too_close_to_tell": 1}, "on_each_pair's_order": {"agree": 1, "disagree": 0}, "mean_difference": -32.7, "mean_absolute_difference_as_percent_of_the_mean_size": 58.1, "mean_absolute_difference_in_changes_between_members_as_percent_of_their_mean_size": 18.3}, "LDA against r²SCAN+rVV10": {"on_each_member's_sign": {"agree": 1, "disagree": 0, "too_close_to_tell": 1}, "on_each_pair's_order": {"agree": 1, "disagree": 0}, "mean_difference": -48.9, "mean_absolute_difference_as_percent_of_the_mean_size": 86.9, "mean_absolute_difference_in_changes_between_members_as_percent_of_their_mean_size": 9.0}, "one-shot HSE06 against r²SCAN+rVV10": {"on_each_member's_sign": {"agree": 1, "disagree": 0, "too_close_to_tell": 1}, "on_each_pair's_order": {"agree": 1, "disagree": 0}, "mean_difference": -19.3, "mean_absolute_difference_as_percent_of_the_mean_size": 34.3, "mean_absolute_difference_in_changes_between_members_as_percent_of_their_mean_size": 14.4}}}, {"quantity": "the energy of the change from the bare film, against free NH3 at 0 K, in eV for each (NH3 taken up)", "methods_and_checks": ["Single points, in VASP unless another code is named, on r²SCAN+rVV10 structures that the learned potential PET-MAD searched, at 0 K with static nuclei. One-shot HSE06 is HSE06's energy and levels on r²SCAN+rVV10's orbitals, without self-consistency. r²SCAN+rVV10's adsorption energies of water, with no vibrations, against 10 heats measured on oxides' powders: 39% off on average (our mark is 25%), and 10 are too large in size; the changes between them are 59% off (mark 50%), and 26 of 33 go the right way. This missed our marks. r²SCAN+rVV10's adsorption energies of water and ammonia, with no vibrations, against 6 from thermal desorption off single faces of TiO2 and MgO: 24% off on average (our mark is 25%), and 5 are too large in size; the changes between them are 40% off (mark 50%), and 6 of 6 go the right way. This met our marks. r²SCAN+rVV10's surface energies with water, against 7 measured on powders: 62% off on average (our mark is 25%), and 0 are too large in size; the changes between them are 92% off (mark 50%), and 13 of 17 go the right way. This missed our marks. A search with twice the effort, from another seed, found a lower form, by over 0.02 J/m², in 3 of 34 films with an ending or moved ions that keep their phase. The largest gain was 0.09 J/m², or 8% of their mean surface energy. The records give the forms so found, but a film with no such start may have missed as much."], "members": [{"member": "1 × (NH3 taken up) on each face", "r²SCAN+rVV10": -1.393, "r²SCAN": -1.259, "PBEsol": -1.288, "LDA": -1.589, "one-shot HSE06": -1.122}, {"member": "2 × (NH3 taken up) on each face", "note": "It lies on another cut of the crystal than the one that breaks the fewest bonds, on which it ended higher or left its phase. Its cut leaves part of a rumpled layer on each face, so each of its layers here joins parts of two. Like films may lie on either cut, and a difference between them can be mainly due to that. The bare film that its change counts from lies on another cut of the crystal, so that change includes rearranging the film from one cut to the other.", "r²SCAN+rVV10": -1.339, "r²SCAN": -1.198, "PBEsol": -1.169, "LDA": -1.494, "one-shot HSE06": -1.111}], "agreement": {"margin": 0.03, "all methods": {"on_each_member's_sign": {"agree": 2, "disagree": 0}, "on_each_pair's_order": {"agree": 0, "disagree": 0, "too_close_to_tell": 1}}, "r²SCAN against r²SCAN+rVV10": {"on_each_member's_sign": {"agree": 2, "disagree": 0}, "on_each_pair's_order": {"agree": 1, "disagree": 0}, "mean_difference": 0.138, "mean_absolute_difference_as_percent_of_the_mean_size": 10.1, "mean_absolute_difference_in_changes_between_members_as_percent_of_their_mean_size": 13.0}, "PBEsol against r²SCAN+rVV10": {"on_each_member's_sign": {"agree": 2, "disagree": 0}, "on_each_pair's_order": {"agree": 1, "disagree": 0}, "mean_difference": 0.137, "mean_absolute_difference_as_percent_of_the_mean_size": 10.1, "mean_absolute_difference_in_changes_between_members_as_percent_of_their_mean_size": 120.4}, "LDA against r²SCAN+rVV10": {"on_each_member's_sign": {"agree": 2, "disagree": 0}, "on_each_pair's_order": {"agree": 1, "disagree": 0}, "mean_difference": -0.175, "mean_absolute_difference_as_percent_of_the_mean_size": 12.8, "mean_absolute_difference_in_changes_between_members_as_percent_of_their_mean_size": 75.9}, "one-shot HSE06 against r²SCAN+rVV10": {"on_each_member's_sign": {"agree": 2, "disagree": 0}, "on_each_pair's_order": {"agree": 0, "disagree": 0, "too_close_to_tell": 1}, "mean_difference": 0.249, "mean_absolute_difference_as_percent_of_the_mean_size": 18.3, "mean_absolute_difference_in_changes_between_members_as_percent_of_their_mean_size": 79.6}}}, {"quantity": "the mean surface energy of its two faces, against free HF and H2O at 0 K, in J/m²", "methods_and_checks": ["Single points, in VASP unless another code is named, on r²SCAN+rVV10 structures that the learned potential PET-MAD searched, at 0 K with static nuclei. One-shot HSE06 is HSE06's energy and levels on r²SCAN+rVV10's orbitals, without self-consistency. It hasn't been checked against measurements. A search with twice the effort, from another seed, found a lower form, by over 0.02 J/m², in 3 of 34 films with an ending or moved ions that keep their phase. The largest gain was 0.09 J/m², or 8% of their mean surface energy. The records give the forms so found, but a film with no such start may have missed as much."], "members": [{"member": "1 × (O replaced by 2 F) on each face", "r²SCAN+rVV10": 0.479, "r²SCAN": 0.32, "PBEsol": 0.372, "LDA": 0.446, "one-shot HSE06": 0.264}, {"member": "2 × (O replaced by 2 F) on each face", "note": "It lies on another cut of the crystal than the one that breaks the fewest bonds, on which it ended higher or left its phase. Its cut leaves part of a rumpled layer on each face, so each of its layers here joins parts of two. Like films may lie on either cut, and a difference between them can be mainly due to that. The bare film that its change counts from lies on another cut of the crystal, so that change includes rearranging the film from one cut to the other.", "r²SCAN+rVV10": -0.507, "r²SCAN": -0.657, "PBEsol": -0.457, "LDA": -0.472, "one-shot HSE06": -0.705}], "agreement": {"margin": 0.02, "all methods": {"on_each_member's_sign": {"agree": 2, "disagree": 0}, "on_each_pair's_order": {"agree": 1, "disagree": 0}}, "r²SCAN against r²SCAN+rVV10": {"on_each_member's_sign": {"agree": 2, "disagree": 0}, "on_each_pair's_order": {"agree": 1, "disagree": 0}, "mean_difference": -0.154, "mean_absolute_difference_as_percent_of_the_mean_size": 31.3, "mean_absolute_difference_in_changes_between_members_as_percent_of_their_mean_size": 0.9}, "PBEsol against r²SCAN+rVV10": {"on_each_member's_sign": {"agree": 2, "disagree": 0}, "on_each_pair's_order": {"agree": 1, "disagree": 0}, "mean_difference": -0.0285, "mean_absolute_difference_as_percent_of_the_mean_size": 15.9, "mean_absolute_difference_in_changes_between_members_as_percent_of_their_mean_size": 15.9}, "LDA against r²SCAN+rVV10": {"on_each_member's_sign": {"agree": 2, "disagree": 0}, "on_each_pair's_order": {"agree": 1, "disagree": 0}, "mean_difference": 0.001, "mean_absolute_difference_as_percent_of_the_mean_size": 6.9, "mean_absolute_difference_in_changes_between_members_as_percent_of_their_mean_size": 6.9}, "one-shot HSE06 against r²SCAN+rVV10": {"on_each_member's_sign": {"agree": 2, "disagree": 0}, "on_each_pair's_order": {"agree": 1, "disagree": 0}, "mean_difference": -0.206, "mean_absolute_difference_as_percent_of_the_mean_size": 41.9, "mean_absolute_difference_in_changes_between_members_as_percent_of_their_mean_size": 1.7}}}, {"quantity": "the film's energy over the compound's usual crystal, against free HF and H2O at 0 K, in meV per cation", "methods_and_checks": ["Single points, in VASP unless another code is named, on r²SCAN+rVV10 structures that the learned potential PET-MAD searched, at 0 K with static nuclei. One-shot HSE06 is HSE06's energy and levels on r²SCAN+rVV10's orbitals, without self-consistency. It hasn't been checked against measurements. A search with twice the effort, from another seed, found a lower form, by over 0.02 J/m², in 3 of 34 films with an ending or moved ions that keep their phase. The largest gain was 0.09 J/m², or 8% of their mean surface energy. The records give the forms so found, but a film with no such start may have missed as much."], "members": [{"member": "1 × (O replaced by 2 F) on each face", "r²SCAN+rVV10": 83.6, "r²SCAN": 56.0, "PBEsol": 65.0, "LDA": 77.9, "one-shot HSE06": 46.2}, {"member": "2 × (O replaced by 2 F) on each face", "note": "It lies on another cut of the crystal than the one that breaks the fewest bonds, on which it ended higher or left its phase. Its cut leaves part of a rumpled layer on each face, so each of its layers here joins parts of two. Like films may lie on either cut, and a difference between them can be mainly due to that. The bare film that its change counts from lies on another cut of the crystal, so that change includes rearranging the film from one cut to the other.", "r²SCAN+rVV10": -88.7, "r²SCAN": -114.8, "PBEsol": -79.9, "LDA": -82.5, "one-shot HSE06": -123.2}], "agreement": {"margin": 3.0, "all methods": {"on_each_member's_sign": {"agree": 2, "disagree": 0}, "on_each_pair's_order": {"agree": 1, "disagree": 0}}, "r²SCAN against r²SCAN+rVV10": {"on_each_member's_sign": {"agree": 2, "disagree": 0}, "on_each_pair's_order": {"agree": 1, "disagree": 0}, "mean_difference": -26.8, "mean_absolute_difference_as_percent_of_the_mean_size": 31.2, "mean_absolute_difference_in_changes_between_members_as_percent_of_their_mean_size": 0.9}, "PBEsol against r²SCAN+rVV10": {"on_each_member's_sign": {"agree": 2, "disagree": 0}, "on_each_pair's_order": {"agree": 1, "disagree": 0}, "mean_difference": -4.9, "mean_absolute_difference_as_percent_of_the_mean_size": 15.9, "mean_absolute_difference_in_changes_between_members_as_percent_of_their_mean_size": 15.9}, "LDA against r²SCAN+rVV10": {"on_each_member's_sign": {"agree": 2, "disagree": 0}, "on_each_pair's_order": {"agree": 1, "disagree": 0}, "mean_difference": 0.25, "mean_absolute_difference_as_percent_of_the_mean_size": 6.9, "mean_absolute_difference_in_changes_between_members_as_percent_of_their_mean_size": 6.9}, "one-shot HSE06 against r²SCAN+rVV10": {"on_each_member's_sign": {"agree": 2, "disagree": 0}, "on_each_pair's_order": {"agree": 1, "disagree": 0}, "mean_difference": -35.9, "mean_absolute_difference_as_percent_of_the_mean_size": 41.7, "mean_absolute_difference_in_changes_between_members_as_percent_of_their_mean_size": 1.7}}}, {"quantity": "the energy of the change from the bare film, against free HF and H2O at 0 K, in eV for each (O replaced by 2 F)", "methods_and_checks": ["Single points, in VASP unless another code is named, on r²SCAN+rVV10 structures that the learned potential PET-MAD searched, at 0 K with static nuclei. One-shot HSE06 is HSE06's energy and levels on r²SCAN+rVV10's orbitals, without self-consistency. It hasn't been checked against measurements. A search with twice the effort, from another seed, found a lower form, by over 0.02 J/m², in 3 of 34 films with an ending or moved ions that keep their phase. The largest gain was 0.09 J/m², or 8% of their mean surface energy. The records give the forms so found, but a film with no such start may have missed as much."], "members": [{"member": "1 × (O replaced by 2 F) on each face", "r²SCAN+rVV10": -1.707, "r²SCAN": -1.671, "PBEsol": -1.317, "LDA": -1.443, "one-shot HSE06": -1.561}, {"member": "2 × (O replaced by 2 F) on each face", "note": "It lies on another cut of the crystal than the one that breaks the fewest bonds, on which it ended higher or left its phase. Its cut leaves part of a rumpled layer on each face, so each of its layers here joins parts of two. Like films may lie on either cut, and a difference between them can be mainly due to that. The bare film that its change counts from lies on another cut of the crystal, so that change includes rearranging the film from one cut to the other.", "r²SCAN+rVV10": -1.887, "r²SCAN": -1.86, "PBEsol": -1.528, "LDA": -1.684, "one-shot HSE06": -1.797}], "agreement": {"margin": 0.03, "all methods": {"on_each_member's_sign": {"agree": 2, "disagree": 0}, "on_each_pair's_order": {"agree": 1, "disagree": 0}}, "r²SCAN against r²SCAN+rVV10": {"on_each_member's_sign": {"agree": 2, "disagree": 0}, "on_each_pair's_order": {"agree": 1, "disagree": 0}, "mean_difference": 0.0315, "mean_absolute_difference_as_percent_of_the_mean_size": 1.8, "mean_absolute_difference_in_changes_between_members_as_percent_of_their_mean_size": 5.0}, "PBEsol against r²SCAN+rVV10": {"on_each_member's_sign": {"agree": 2, "disagree": 0}, "on_each_pair's_order": {"agree": 1, "disagree": 0}, "mean_difference": 0.375, "mean_absolute_difference_as_percent_of_the_mean_size": 20.8, "mean_absolute_difference_in_changes_between_members_as_percent_of_their_mean_size": 17.2}, "LDA against r²SCAN+rVV10": {"on_each_member's_sign": {"agree": 2, "disagree": 0}, "on_each_pair's_order": {"agree": 1, "disagree": 0}, "mean_difference": 0.234, "mean_absolute_difference_as_percent_of_the_mean_size": 13.0, "mean_absolute_difference_in_changes_between_members_as_percent_of_their_mean_size": 33.9}, "one-shot HSE06 against r²SCAN+rVV10": {"on_each_member's_sign": {"agree": 2, "disagree": 0}, "on_each_pair's_order": {"agree": 1, "disagree": 0}, "mean_difference": 0.118, "mean_absolute_difference_as_percent_of_the_mean_size": 6.6, "mean_absolute_difference_in_changes_between_members_as_percent_of_their_mean_size": 31.1}}}, {"quantity": "the mean surface energy of its two faces, against free NH3 and H2O at 0 K, in J/m²", "methods_and_checks": ["Single points, in VASP unless another code is named, on r²SCAN+rVV10 structures that the learned potential PET-MAD searched, at 0 K with static nuclei. One-shot HSE06 is HSE06's energy and levels on r²SCAN+rVV10's orbitals, without self-consistency. It hasn't been checked against measurements. A search with twice the effort, from another seed, found a lower form, by over 0.02 J/m², in 3 of 34 films with an ending or moved ions that keep their phase. The largest gain was 0.09 J/m², or 8% of their mean surface energy. The records give the forms so found, but a film with no such start may have missed as much."], "members": [{"member": "2 × (O replaced by NH) on each face", "note": "The gap of the film is only 0.20 eV in r²SCAN+rVV10, so electrons may have moved between its faces or into empty states. Its k-mesh is then too coarse, so its energies and the vacuum's step are unsure, and no band edge is given.", "r²SCAN+rVV10": 1.751, "r²SCAN": 1.608, "PBEsol": 1.348, "LDA": 1.448, "one-shot HSE06": 1.454}, {"member": "1 × (3 O replaced by 2 N) on each face", "r²SCAN+rVV10": 3.394, "r²SCAN": 3.177, "PBEsol": 2.745, "LDA": 3.062, "one-shot HSE06": 2.962}], "agreement": {"margin": 0.02, "all methods": {"on_each_member's_sign": {"agree": 2, "disagree": 0}, "on_each_pair's_order": {"agree": 1, "disagree": 0}}, "r²SCAN against r²SCAN+rVV10": {"on_each_member's_sign": {"agree": 2, "disagree": 0}, "on_each_pair's_order": {"agree": 1, "disagree": 0}, "mean_difference": -0.18, "mean_absolute_difference_as_percent_of_the_mean_size": 7.0, "mean_absolute_difference_in_changes_between_members_as_percent_of_their_mean_size": 4.5}, "PBEsol against r²SCAN+rVV10": {"on_each_member's_sign": {"agree": 2, "disagree": 0}, "on_each_pair's_order": {"agree": 1, "disagree": 0}, "mean_difference": -0.526, "mean_absolute_difference_as_percent_of_the_mean_size": 20.4, "mean_absolute_difference_in_changes_between_members_as_percent_of_their_mean_size": 15.0}, "LDA against r²SCAN+rVV10": {"on_each_member's_sign": {"agree": 2, "disagree": 0}, "on_each_pair's_order": {"agree": 1, "disagree": 0}, "mean_difference": -0.318, "mean_absolute_difference_as_percent_of_the_mean_size": 12.3, "mean_absolute_difference_in_changes_between_members_as_percent_of_their_mean_size": 1.8}, "one-shot HSE06 against r²SCAN+rVV10": {"on_each_member's_sign": {"agree": 2, "disagree": 0}, "on_each_pair's_order": {"agree": 1, "disagree": 0}, "mean_difference": -0.364, "mean_absolute_difference_as_percent_of_the_mean_size": 14.2, "mean_absolute_difference_in_changes_between_members_as_percent_of_their_mean_size": 8.2}}}, {"quantity": "the film's energy over the compound's usual crystal, against free NH3 and H2O at 0 K, in meV per cation", "methods_and_checks": ["Single points, in VASP unless another code is named, on r²SCAN+rVV10 structures that the learned potential PET-MAD searched, at 0 K with static nuclei. One-shot HSE06 is HSE06's energy and levels on r²SCAN+rVV10's orbitals, without self-consistency. It hasn't been checked against measurements. A search with twice the effort, from another seed, found a lower form, by over 0.02 J/m², in 3 of 34 films with an ending or moved ions that keep their phase. The largest gain was 0.09 J/m², or 8% of their mean surface energy. The records give the forms so found, but a film with no such start may have missed as much."], "members": [{"member": "2 × (O replaced by NH) on each face", "note": "The gap of the film is only 0.20 eV in r²SCAN+rVV10, so electrons may have moved between its faces or into empty states. Its k-mesh is then too coarse, so its energies and the vacuum's step are unsure, and no band edge is given.", "r²SCAN+rVV10": 306.0, "r²SCAN": 280.9, "PBEsol": 235.5, "LDA": 253.1, "one-shot HSE06": 254.1}, {"member": "1 × (3 O replaced by 2 N) on each face", "r²SCAN+rVV10": 593.2, "r²SCAN": 555.3, "PBEsol": 479.6, "LDA": 535.1, "one-shot HSE06": 517.6}], "agreement": {"margin": 3.0, "all methods": {"on_each_member's_sign": {"agree": 2, "disagree": 0}, "on_each_pair's_order": {"agree": 1, "disagree": 0}}, "r²SCAN against r²SCAN+rVV10": {"on_each_member's_sign": {"agree": 2, "disagree": 0}, "on_each_pair's_order": {"agree": 1, "disagree": 0}, "mean_difference": -31.5, "mean_absolute_difference_as_percent_of_the_mean_size": 7.0, "mean_absolute_difference_in_changes_between_members_as_percent_of_their_mean_size": 4.5}, "PBEsol against r²SCAN+rVV10": {"on_each_member's_sign": {"agree": 2, "disagree": 0}, "on_each_pair's_order": {"agree": 1, "disagree": 0}, "mean_difference": -92.1, "mean_absolute_difference_as_percent_of_the_mean_size": 20.5, "mean_absolute_difference_in_changes_between_members_as_percent_of_their_mean_size": 15.0}, "LDA against r²SCAN+rVV10": {"on_each_member's_sign": {"agree": 2, "disagree": 0}, "on_each_pair's_order": {"agree": 1, "disagree": 0}, "mean_difference": -55.5, "mean_absolute_difference_as_percent_of_the_mean_size": 12.3, "mean_absolute_difference_in_changes_between_members_as_percent_of_their_mean_size": 1.8}, "one-shot HSE06 against r²SCAN+rVV10": {"on_each_member's_sign": {"agree": 2, "disagree": 0}, "on_each_pair's_order": {"agree": 1, "disagree": 0}, "mean_difference": -63.8, "mean_absolute_difference_as_percent_of_the_mean_size": 14.2, "mean_absolute_difference_in_changes_between_members_as_percent_of_their_mean_size": 8.3}}}]}